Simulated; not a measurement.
{"formula": "BaZrO3", "space_group": "R-3", "property": "effective masses", "method": {"name": "r²SCAN without spin–orbit coupling or phonons, as the bare bands' conductivity masses, averaged over each edge's carriers at 300 K", "program": "The DFT code and BoltzTraP2 26.3.1", "known_error": "We have no test on bands as narrow as its holes', whose masses depend strongly on the functional, and whose real carriers often hop as small polarons, while in our tests the electrons' masses of 12 semiconductors were 8% off HSE06's."}, "notes": ["A carrier's mass is the harmonic mean over directions.", "The distance to the next band is the least at one k-point, among the states within 0.1 eV of the edge.", "Coordinates of k are in the reciprocal axes of the conventional cell.", "The remaining notes are on the crystal's structure and ground state.", "The gap in r²SCAN is typically 20 to 30% too narrow, by our tests."], "caution": "The crystal's structure or ground state is in some doubt; see the notes after the results.", "structure": {"cell": {"a": 5.767, "c": 17.067}, "sites": [["Ba", "6c", 0, 0, 0.1295], ["Zr", "6c", 0, 0, 0.3429], ["O", "18f", 0.0115, 0.4225, 0.929]], "relaxed_in": "r²SCAN", "starting_structure": "a calculated one from the Open Quantum Materials Database"}, "values": {"electron_mass_mₑ": 0.7, "electron_masses_by_direction_mₑ": {"in the ab plane": 0.82, "along c": 0.54}, "electron_density_of_states_mass_mₑ": 0.67, "effective_density_of_conduction_states_at_300_K_per_cm3": 1.4e+19, "conduction_bottom_at": "Γ", "distance_to_the_next_conduction_band_eV": 0.59, "hole_mass_mₑ": 4.7, "hole_masses_by_direction_mₑ": {"in the ab plane": 4.2, "along c": 6.6}, "hole_density_of_states_mass_mₑ": 13, "effective_density_of_valence_states_at_300_K_per_cm3": 1.2e+21, "valence_top_at": "near k = (0.29, 0.43, 0.43)", "distance_to_the_next_valence_band_eV": 0.05}, "ground_state": {"method": "r²SCAN", "program": "dft", "energy_above_hull_meV_per_atom": 126, "magnetic_order": "none"}, "notes_on_the_results": {"notes": ["The remaining notes are on the crystal's structure and ground state.", "The crystal lies 126 meV per atom above another structure of this formula, one from the Materials Project in space group I4/mcm."]}, "run_times": {"this_property": ["r²SCAN single point with band energies, 2 runs (10 atoms, 4×4×4 k-mesh): 6 s (bands at 1 k-point) and 10 s (bands at 60 k-points) on 4 vCPUs (AMD EPYC).", "r²SCAN single point with band energies, 4 runs (10 atoms, 4×4×4 k-mesh): from 6 s (bands at 192 k-points) to 10 s (bands at 320 k-points) on 16 vCPUs (AMD EPYC), summing to 32 s.", "BoltzTraP2, band interpolation and Boltzmann transport (10 atoms, 6 bands, 514 irreducible k-points): 11 s on 4 vCPUs (AMD EPYC).", "Together these used 10 vCPU-minutes."]}}